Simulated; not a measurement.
{"step": "Sc(acac)2* + H* → Sc(acac)* + Hacac*", "abbreviations": {"Hacac": "acetylacetone (enol), C5H8O2", "acac": "acetylacetonate, C5H7O2"}, "face": "Al₃Sc(111)", "about": "Part of a network of reactions for the thermal atomic layer deposition of Al3Sc on itself. The slab was cut from the crystal at rev-vdW-DF2's lattice (a = 4.094 Å), and is 7.3 Å thick, with its lowest 50% of atoms held and Al and Sc outermost. In rev-vdW-DF2 it had the lowest surface energy of 9 endings of 5 low-index faces that aren't polar, each in its smallest cell, at chemical potentials midway between those of the film's equilibria with its two neighbouring solids. In rev-vdW-DF2's tests of this slab with Cl, CO and an adatom, a finer k-mesh than the energies' moved an energy of adsorption by up to 0.03 eV (2.3%), a wider cell (where the site was the same) by 0.04 eV (2.8%), and more held layers by 0.11 eV (7.6%), where the percentages are of those energies' mean size.", "method": "Plane-wave PAW DFT in our DFT code. rev-vdW-DF2 made the structures and vibrations, from starts that learned potentials proposed, and r²SCAN+rVV10, optB88-vdW and RPBE are single points on those structures. optB88-vdW is close kin to rev-vdW-DF2, so their agreement shows little, and RPBE has no dispersion, so it binds large fragments too weakly. A star marks what is adsorbed. Each fragment is alone in its cell on a clean face, where a film that grows is crowded and rough. Energies are electronic, with no zero-point energy unless they say so. The slab is Al84Sc28, with its lowest 56 atoms held, in a cell of 2.03 nm² by 27.5 Å, with a dipole correction. Its k-mesh is 2×2 shifted for structures and 2×2 shifted for energies, which are extrapolated from a Gaussian smearing of 0.2 eV. Each energy had a search for lower electronic states. rev-vdW-DF2's also tested for a magnet, and the other methods have spin only where it found one. Wavenumbers are with the slab held still, so by the reduced mass the stretch of a bond to one of its atoms is too low, by up to about half where that atom is much the lighter. Reactants and products are each at their lowest found, and apart, from runs that aren't among those timed here. Atoms count as bonded within 1.22 times the sum of their covalent radii plus 0.1 Å, and hollows of different stacking aren't told apart.", "search": "The learned potential PET-MAD began 64 scans, and refined the lowest. Another learned potential climbed from 32 copies of the lowest tops. DFT tried 2 of the lowest paths, and a lower one may exist. Moves between sites and conformers are taken to be faster than the step. One calculator jumped between all these structures, which is the likely cause of any warning on its trajectory's energy.", "known_errors": ["Against 15 barriers of small molecules on Ru, Rh, Ir and NiAl, derived from measurements (three are those of functionals that match molecular beams, one of them RPBE), the mean absolute error was 0.41 eV (46% of the mean size) in rev-vdW-DF2, 0.50 (55%) in r²SCAN+rVV10, 0.35 (39%) in optB88-vdW and 0.16 (18%) in RPBE. On average rev-vdW-DF2 put the 7 from the gas 0.56 eV (77%) too low, the 5 splittings on the surface 0.29 eV (31%) too low and the 3 recombinations 0.28 eV (22%) too high. In rev-vdW-DF2, 29 differences between them of over 0.2 eV (0.87 on average) were 58% off, and 86% had the right sign. So rev-vdW-DF2 missed our pass mark (0.2 eV and 25%, with differences under 50% off and 85% right in sign). RPBE met it. Trends between faces are barely tested. No measured case had a halogen, a precursor or a large ligand, or was on Mo or a silicide.", "In all 26 whole reactions that were checked against tabulated enthalpies (of metal halides, carbonyls and RuO₄), all four methods put the way from the gaseous precursor to the film too far uphill, by a mean 1.6 to 1.9 eV a molecule (47% to 57% of the mean size). Their spread doesn't show this error, and how it's shared among the steps is unknown.", "A random 162 steps were searched again on PET-MAD alone, about three times as hard and from another seed. In rev-vdW-DF2 its top was over 0.1 eV lower (about 14% of a typical barrier) in 24, and that much higher in 11. Only 10 of the lower ones were converged saddles that lead to the products, and those were at most 0.5 eV lower.", "As a test of the program alone, VASP made r²SCAN+rVV10 single points on the same structures for 1099 steps of smaller fragments without spin. Its barriers differed from our DFT code's by a mean 0.004 eV (0.6% of their mean size), and by at most 0.03."], "outcome": "The top is a saddle that was converged on DFT's forces, with a negative curvature along its mode. DFT relaxations from its two sides gave the structures before and after it. Those could stop at 0.05 eV/Å, so either may be a shelf and no true minimum. It's the highest point of a path of several stages, not all of which DFT followed. The saddle's mode hardly changes the reacting Sc–O or O–H distance, so it's mainly another motion, such as a turn, a slide or an approach to the slab.", "top_above_the_reactants_eV": {"r²SCAN+rVV10": 2.91, "optB88-vdW": 2.81, "RPBE": 1.68}, "reaction_energy_eV": {"rev-vdW-DF2": 1.8, "r²SCAN+rVV10": 1.89, "optB88-vdW": 1.87, "RPBE": 0.9, "range": "0.99 eV, 61% of their mean size (0.09 eV without RPBE)", "signs": "agree"}, "rates": {"about": "By transition-state theory, at kT/h over the highest in free energy of the top and the two sides, with no tunnelling, diffusion or count of equivalent paths. Where two fragments meet, a constant is per site, and is to be multiplied by both coverages. The adsorbate's atoms vibrate harmonically on a rigid slab, with imaginary modes and those under 50 cm⁻¹ raised to that, which understates the entropy of what is loosely bound.", "°C": [200, 300, 400], "forward": {"rev-vdW-DF2_zero_point_change_to_the_top_eV": 0.13, "rev-vdW-DF2_prefactor_over_the_top_at_300_°C_per_s": "1.2e+14", "log10_rate_constant_per_s": {"rev-vdW-DF2": [-16.0, -10.7, -7.0], "r²SCAN+rVV10": [-18.3, -12.6, -8.6], "optB88-vdW": [-17.3, -11.8, -7.9], "RPBE": [-5.2, -1.8, 0.6], "range": [13.1, 10.8, 9.2], "range_without_RPBE": [2.3, 1.9, 1.6]}}, "backward": {"rev-vdW-DF2_zero_point_change_to_the_top_eV": -0.03, "rev-vdW-DF2_prefactor_over_the_top_at_300_°C_per_s": "6.1e+12", "log10_rate_constant_per_s": {"rev-vdW-DF2": [3.6, 5.2, 6.4], "r²SCAN+rVV10": [2.2, 4.1, 5.4], "optB88-vdW": [3.1, 4.8, 6.0], "RPBE": [4.8, 6.2, 7.2], "range": [2.6, 2.1, 1.8], "range_without_RPBE": [1.4, 1.1, 1.0]}}}, "in_rev-vdW-DF2": {"apart": {"Sc(acac)2*": "Sc to 3 Al and 2 Sc; C to 1 Sc (×2); C to 1 Al and 1 Sc (×2); O to 1 Al and 1 Sc (×2)", "H*": "H to 2 Al and 1 Sc", "Sc(acac)*": "Sc to 3 Al and 1 Sc; O to 1 Sc", "Hacac*": "O to 1 Al and 1 Sc; C to 1 Al; O to 1 Sc"}, "along_the_path": {"before": {"eV_against_the_top_on_the_structures_mesh": -0.51, "parting_Sc1–O21_Å": 2.3, "forming_O21–H30_Å": 0.99, "bonded": "Sc to 3 Al and 1 Sc; O to 1 Sc; C to 1 Al; O to 2 Al and 1 Sc"}, "top": {"eV_against_the_top_on_the_structures_mesh": 0.0, "parting_Sc1–O21_Å": 3.88, "forming_O21–H30_Å": 0.99, "bonded": "Sc to 3 Al and 1 Sc; O to 1 Sc (×2); C to 1 Al"}, "after": {"eV_against_the_top_on_the_structures_mesh": -0.09, "parting_Sc1–O21_Å": 3.76, "forming_O21–H30_Å": 0.99, "bonded": "Sc to 3 Al and 1 Sc; O to 1 Sc (×2); C to 1 Al"}}, "at_the_top": {"bonds_to_the_slab_Å": {"Sc1–Al(s)": [2.77, 2.77, 3.05], "Sc1–Sc(s)": [3.34], "O7–Sc(s)": [2.28], "C20–Al(s)": [2.17], "O29–Sc(s)": [1.97]}, "own_bonds_Å": {"C2–C6": 1.49, "Sc1–O7": 2.13, "C6–O7": 1.32, "C6–C8": 1.4, "C8–C10": 1.4, "C10–C11": 1.5, "Sc1–O15": 1.98, "C10–O15": 1.3, "C16–C20": 1.53, "C20–O21": 1.46, "C20–C22": 1.49, "C22–C24": 1.35, "C24–C25": 1.5, "C24–O29": 1.35}, "bader_charge_e": -0.78, "bader_charges_e": {"Sc1": 1.56, "C2": 0.0, "C6": 0.65, "O7": -1.24, "C8": -0.04, "C10": 0.7, "C11": 0.03, "O15": -1.2, "C16": -0.05, "C20": -0.05, "O21": -1.04, "C22": -0.03, "C24": 0.53, "C25": 0.03, "O29": -1.28}, "work_function_eV": {"clean": 4.43, "with_it": 3.63}, "d_band_centre_of_the_bonded_atoms_when_clean_eV": 1.96, "largest_move_of_a_slab_atom_Å": 0.33, "wavenumbers_cm-1": "106i 24 52 55 61 68 86 95 116 121 137 139 160 162 173 190 194 198 205 222 242 254 271 283 326 330 406 411 422 449 450 499 511 554 570 591 625 644 744 788 795 898 913 935 955 996 996 1001 1008 1010 1011 1019 1037 1091 1173 1184 1262 1264 1312 1315 1320 1343 1351 1355 1389 1398 1414 1418 1418 1425 1430 1447 1458 1520 1602 2816 2874 2876 2907 2918 2927 2944 2969 2994 3027 3036 3040 3052 3111 3354", "structure_Å": "Sc1 0.00 0.00 2.07; C2 -4.17 0.88 3.38; H3 -4.32 1.80 2.78; H4 -4.63 1.01 4.37; H5 -4.69 0.07 2.84; C6 -2.71 0.58 3.48; O7 -2.07 0.43 2.33; C8 -2.10 0.47 4.74; H9 -2.75 0.62 5.60; C10 -0.76 0.20 5.00; C11 -0.23 0.10 6.40; H12 -1.02 0.24 7.15; H13 0.55 0.87 6.55; H14 0.25 -0.87 6.55; O15 0.11 0.00 4.05; C16 6.10 -1.48 2.55; H17 6.33 -0.49 2.12; H18 6.87 -2.22 2.25; H19 6.20 -1.36 3.65; C20 4.70 -1.97 2.18; O21 3.72 -0.98 2.61; C22 4.40 -3.22 2.92; H23 5.03 -3.46 3.78; C24 3.37 -4.07 2.68; C25 3.03 -5.25 3.53; H26 3.00 -6.17 2.92; H27 2.03 -5.13 3.97; H28 3.76 -5.38 4.35; O29 2.58 -3.92 1.60; H30 3.87 -0.15 2.09; Sc(s) -2.67 0.53 0.13; Al(s) 2.09 -0.38 -0.11; Al(s) -0.62 -1.48 -0.18; Al(s) -0.01 1.62 -0.17; Al(s) 4.40 -2.25 0.05; Sc(s) 1.64 -3.29 -0.02"}}, "notes": ["Whatever has over nine atoms other than H is in a wider cell than the rest. Each energy is taken against its own cell's clean slab."], "run_times": ["a search for a fragment's poses with the learned potential PET-MAD (141 atoms): 1,762 s on 16 vCPUs (Intel Xeon).", "a search for a step's saddles with the learned potential PET-MAD (142 atoms): 5,754 s on 16 vCPUs (AMD EPYC).", "rev-vdW-DF2 search for a saddle and its ends in our DFT code, with the learned potential PET-MAD choosing the steps (142 atoms): 1,330 s on 16 vCPUs (AMD EPYC).", "rev-vdW-DF2 relaxation of a slab in our DFT code (112 atoms): 53 s on 16 vCPUs (AMD EPYC).", "rev-vdW-DF2 single point on a slab in our DFT code, with a search for lower electronic states, 3 runs (112 to 142 atoms): 47 to 405 s each on 16 vCPUs (AMD EPYC).", "r²SCAN+rVV10 single point on a slab in our DFT code, with a search for lower electronic states, 2 runs (112 to 142 atoms): 153 to 335 s each on 16 vCPUs (AMD EPYC, Intel Xeon).", "optB88-vdW single point on a slab in our DFT code, with a search for lower electronic states, 2 runs (112 to 142 atoms): 37 to 59 s each on 16 vCPUs (AMD EPYC).", "RPBE single point on a slab in our DFT code, with a search for lower electronic states, 2 runs (112 to 142 atoms): 37 to 94 s each on 16 vCPUs (AMD EPYC, Intel Xeon).", "searches for saddles and their ends with a learned potential, and not DFT (142 atoms): 38 s on one shared H100.", "rev-vdW-DF2 force constants of an adsorbate by finite differences in our DFT code, 5 runs (142 atoms): 929 to 3,360 s each on 16 vCPUs (AMD EPYC, Intel Xeon)."]}